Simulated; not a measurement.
{"title": "Electromigration barriers: the Al adatom on RuAl(111)", "crystal": {"formula": "RuAl", "structure": "CsCl type", "space group": "Pm-3m (221)", "r²SCAN conventional cell's edges in Å, and its angles": [2.983, 2.983, 2.983, 90.0, 90.0, 90.0]}, "face": "An ideal cut, bare and relaxed, with no search for a reconstruction or segregation. It has Al outermost. Of this plane's 2 ideal cuts it's the lowest in r²SCAN, at the exact composition. Those cuts are all between whole layers. A face with only part of its top layer wasn't among them, and can be lower.", "method": "Plane-wave PAW DFT, in a periodic slab of 99 atoms, 8.4 Å thick, with its lowest layers held, about 15 Å of vacuum and a dipole correction, at the perfect crystal's lattice at 0 K, with no spin–orbit coupling or zero-point energy. The learned potential PET-MAD proposed the starting structures, and gives none of the values. Structures and vibrations are r²SCAN's, without spin, with 0.25 eV of Gaussian smearing and k-points about 0.25 Å⁻¹ apart. Energies are single points on an interpolated mesh that is twice as fine, extrapolated from 0.15 eV of smearing to none, each with a search for lower electronic and magnetic states at 0.29 Å⁻¹. PBEsol and RPBE take those structures, scaled to their own volumes of the crystal. The smooth cutoff's middle is 450 eV in r²SCAN and 360 eV in the others.", "lab_check": "This method missed its lab check. The main method differed from 11 measured barriers of a metal's own adatom, on faces of Al, Cu, Ir, Rh and W, by 22% on average (9 too high), and gave no value for 1 more. Our limit for passing is 20%. Vacancies, formation energies and compounds' faces are unchecked.", "our_tests": "In r²SCAN, on pure metals, larger slabs moved 47 defects' easiest barriers on average by 5% of their mean size (0.29 eV at most, and 8 by over 10%), their formation energies by 10% (0.22 eV, and 22), and 39 activation energies by 4% (0.28 eV, and 7). Denser k-points moved barriers and activation energies by under 1% on average, and δD's prefactor by up to twofold. Compounds' faces weren't tested so. A search can miss a lower form or route. ", "about": "As this defect travels it carries 1 Al atom with it. A migration barrier is the highest saddle of the lowest route found on which the defect advances without end, over the lowest form that has the same atoms, which needn't lie on that route. How much it carries depends on its number too, so the activation energy adds its formation energy, with atoms taken from or given to the bulk. That is an effective energy at 300 °C, with the chemical potentials that the bulk's single defects set at the exact composition. δD is its number per area in equilibrium, with its vibrations' entropy, times its diffusion coefficient and an atom's volume, on a terrace with no steps or thermal expansion. Neither δD nor the activation energy is given where it forms for under 0.15 eV in this slab, since a face with so cheap a defect wouldn't stay as it was cut. Rates are from classical harmonic transition-state theory, with the forms in equilibrium with each other, and are poor for barriers under about 0.15 eV. All methods use r²SCAN's vibrations of all the free atoms, in which any mode under 0.5 THz counts as that, but for a saddle's unstable one. Diffusion is that of a walk on the listed hops. A hop with no prefactor of its own takes that of r²SCAN's limiting one, and a form with no vibrations of its own takes the entropy of r²SCAN's lowest. The walk's count of parallel paths can be threefold off. The temperatures stand for a working chip, an accelerated test and the hottest step in making its wiring, at zero pressure. The current's force isn't calculated here. Lengths are in Å, volumes in Å³, charges in e and moments in μB. Bader charges are rough, and are left out where the program found their basins unstable.", "search": {"about": "The potential tried the extra atom's hops, alone and in exchange with a neighbour. The defect could have at most two further misplaced atoms or empty sites, within about 5 Å, and no deeper than 1.6 Å. It sought no saddle over 7 eV. r²SCAN screened the likely hops by single points, and refined the lowest routes by climbing-image elastic bands.", "on the potential": {"forms": 3, "elastic bands": 12}, "in r²SCAN": {"single points": 4, "relaxations": 1, "elastic bands": 1}}, "effective formation energy of its lowest form, eV": {"r²SCAN": -0.2, "RPBE": -0.06}, "supercell": [[12.6559, 0.0, 0.0], [6.328, 10.9604, 0.0], [0.0, 0.0, 24.0]], "top layers of the clean face, in r²SCAN": {"Al": {"mean Bader charge": 1.74}, "Ru": {"mean Bader charge": -2.3}}, "forms, with energies over each method's lowest": [{"form": 1, "energy, eV": {"r²SCAN": 0.0, "PBEsol": 0.0, "RPBE": 0.0}, "in r²SCAN": {"parts": [{"part": "Al adatom", "height over the top": 0.78, "straight beneath": "Al, 2.6 down", "neighbours": {"Al": "1 at 2.58, 3 at 2.63", "Ru": "3 at 2.72"}}], "structure": {"elements, in order": "Al27Ru18Al28Ru27", "positions": [[0.0, 0.0, 6.5], [4.2186, 2.4356, 8.2223], [2.1093, 1.2178, 9.9445], [2.1093, 3.6535, 6.5], [6.328, 6.0891, 8.2223], [4.2186, 4.8713, 9.9445], [4.2186, 7.3069, 6.5], [8.4373, 9.7425, 8.2223], [6.328, 8.5247, 9.9445], [4.2186, 0.0, 6.5], [8.4373, 2.4356, 8.2223], [6.328, 1.2178, 9.9445], [6.328, 3.6535, 6.5], [10.5466, 6.0891, 8.2223], [8.4373, 4.8713, 9.9445], [8.4373, 7.3069, 6.5], [12.6559, 9.7425, 8.2223], [10.5466, 8.5247, 9.9445], [8.4373, 0.0, 6.5], [12.6559, 2.4356, 8.2223], [10.5466, 1.2178, 9.9445], [10.5466, 3.6535, 6.5], [14.7653, 6.0891, 8.2223], [12.6559, 4.8713, 9.9445], [12.6559, 7.3069, 6.5], [16.8746, 9.7425, 8.2223], [14.7653, 8.5247, 9.9445], [2.1093, 1.2178, 7.3611], [0.0, 0.0, 9.0834], [4.2186, 4.8713, 7.3611], [2.1093, 3.6535, 9.0834], [6.328, 8.5247, 7.3611], [4.2186, 7.3069, 9.0834], [6.328, 1.2178, 7.3611], [4.2186, 0.0, 9.0834], [8.4373, 4.8713, 7.3611], [6.328, 3.6535, 9.0834], [10.5466, 8.5247, 7.3611], [8.4373, 7.3069, 9.0834], [10.5466, 1.2178, 7.3611], [8.4373, 0.0, 9.0834], [12.6559, 4.8713, 7.3611], [10.5466, 3.6535, 9.0834], [14.7653, 8.5247, 7.3611], [12.6559, 7.3069, 9.0834], [-0.0008, -0.0008, 11.6596], [4.2187, 2.436, 13.1552], [2.0204, 1.1704, 15.0194], [2.1161, 3.65, 11.676], [6.3278, 6.0771, 13.3808], [4.2227, 4.9723, 15.0194], [4.2183, 7.3082, 11.6596], [8.4482, 9.7485, 13.3785], [6.3775, 8.4911, 14.9579], [4.2184, 0.0077, 11.6758], [8.4269, 2.4422, 13.3786], [6.4135, 1.1644, 15.0192], [6.3216, 3.6495, 11.6759], [10.5467, 6.0891, 13.3255], [8.3425, 4.8209, 14.9652], [8.4439, 7.3037, 11.6698], [12.6455, 9.7489, 13.3808], [10.55, 8.6323, 14.9651], [8.4386, -0.0002, 11.6597], [12.6666, 2.4417, 13.381], [10.5514, 1.2774, 14.9579], [10.5463, 3.6608, 11.67], [14.7649, 6.077, 13.3786], [12.7473, 4.8145, 14.9653], [12.6499, 7.303, 11.67], [16.8747, 9.7426, 13.3108], [14.7118, 8.4989, 14.9579], [4.2187, 2.4358, 15.7307], [4.2186, 2.4357, 10.7324], [2.0939, 1.2096, 12.5184], [-0.0352, -0.0232, 14.2589], [6.3304, 6.0882, 10.7984], [4.2192, 4.889, 12.5185], [2.1928, 3.6081, 14.3417], [8.4393, 9.7409, 10.7982], [6.3446, 8.5145, 12.5003], [4.2162, 7.3492, 14.259], [8.4378, 2.4382, 10.7981], [6.343, 1.2087, 12.5183], [4.2166, 0.0953, 14.3413], [10.5466, 6.0891, 10.7938], [8.4198, 4.8621, 12.5065], [6.247, 3.6042, 14.3415], [12.654, 9.741, 10.7984], [10.5474, 8.5446, 12.5065], [8.4788, 7.2852, 14.2849], [12.6555, 2.4382, 10.7985], [10.5473, 1.2374, 12.5003], [8.4752, -0.0188, 14.2591], [14.7629, 6.0883, 10.7982], [12.6728, 4.8609, 12.5066], [10.5447, 3.7003, 14.2851], [16.8746, 9.7426, 10.7904], [14.748, 8.5158, 12.5003], [12.6163, 7.2822, 14.2851]]}}}], "hops, with energies likewise": [{"hop": 1, "from form": 1, "to form": 1, "moves": ["Al goes 2.49 Å, from off the sites to Al's site", "Al goes 2.49 Å, from Al's site to off the sites"], "saddle, eV": {"r²SCAN": 0.88, "PBEsol": 0.87, "RPBE": 0.77}, "r²SCAN Vineyard prefactor from form 1, THz": 0.92}], "directions": {"in any direction": {"the hops in one period of r²SCAN's route, each in some orientation and sense": [1], "limiting hop": {"r²SCAN": 1, "PBEsol": 1, "RPBE": 1}, "migration barrier, eV": {"r²SCAN": 0.88, "PBEsol": 0.87, "RPBE": 0.77, "spread": "0.11 eV, or 13% of their mean size"}, "rates": {"r²SCAN unstable mode, i THz": 2.8, "r²SCAN Vineyard prefactor from form 1, in the fixed cell, THz": 0.92, "modes too soft to be harmonic, which count as 0.5 THz, with a slightly unstable one negative": [-1.0], "log10 of the passages over one such saddle each way, per second, over the number of defects in the lowest form": {"100 °C": {"r²SCAN": 0.0, "PBEsol": 0.2, "RPBE": 1.5, "spread": 1.5}, "300 °C": {"r²SCAN": 4.2, "PBEsol": 4.3, "RPBE": 5.2, "spread": 1.0}, "400 °C": {"r²SCAN": 5.4, "PBEsol": 5.4, "RPBE": 6.2, "spread": 0.8}}}, "log10 of the defect's own diffusion coefficient at 300 °C, in cm²/s": {"r²SCAN": -10.4, "PBEsol": -10.3, "RPBE": -9.4}, "limiting saddle, in r²SCAN": {"moving atoms": [{"element": "Al", "off the straight line": 0.13, "neighbours": {"Ru": "1 at 2.46, 1 at 2.51", "Al": "1 at 2.57, 1 at 2.72, 1 at 2.89, 1 at 3.00"}, "Bader charge": 1.2}, {"element": "Al", "off the straight line": 0.13, "neighbours": {"Ru": "1 at 2.46, 1 at 2.51", "Al": "1 at 2.57, 1 at 2.72, 1 at 2.89, 1 at 3.00"}, "Bader charge": 1.2}], "structure": {"elements, in order": "Al27Ru18Al28Ru27", "positions": [[0.0, 0.0, 6.5], [4.2186, 2.4356, 8.2223], [2.1093, 1.2178, 9.9445], [2.1093, 3.6535, 6.5], [6.328, 6.0891, 8.2223], [4.2186, 4.8713, 9.9445], [4.2186, 7.3069, 6.5], [8.4373, 9.7425, 8.2223], [6.328, 8.5247, 9.9445], [4.2186, 0.0, 6.5], [8.4373, 2.4356, 8.2223], [6.328, 1.2178, 9.9445], [6.328, 3.6535, 6.5], [10.5466, 6.0891, 8.2223], [8.4373, 4.8713, 9.9445], [8.4373, 7.3069, 6.5], [12.6559, 9.7425, 8.2223], [10.5466, 8.5247, 9.9445], [8.4373, 0.0, 6.5], [12.6559, 2.4356, 8.2223], [10.5466, 1.2178, 9.9445], [10.5466, 3.6535, 6.5], [14.7653, 6.0891, 8.2223], [12.6559, 4.8713, 9.9445], [12.6559, 7.3069, 6.5], [16.8746, 9.7425, 8.2223], [14.7653, 8.5247, 9.9445], [2.1093, 1.2178, 7.3611], [0.0, 0.0, 9.0834], [4.2186, 4.8713, 7.3611], [2.1093, 3.6535, 9.0834], [6.328, 8.5247, 7.3611], [4.2186, 7.3069, 9.0834], [6.328, 1.2178, 7.3611], [4.2186, 0.0, 9.0834], [8.4373, 4.8713, 7.3611], [6.328, 3.6535, 9.0834], [10.5466, 8.5247, 7.3611], [8.4373, 7.3069, 9.0834], [10.5466, 1.2178, 7.3611], [8.4373, 0.0, 9.0834], [12.6559, 4.8713, 7.3611], [10.5466, 3.6535, 9.0834], [14.7653, 8.5247, 7.3611], [12.6559, 7.3069, 9.0834], [-0.0045, 0.0026, 11.6681], [4.2146, 2.3742, 13.2036], [2.1865, 1.303, 14.989], [2.1288, 3.6636, 11.6524], [6.3791, 6.1233, 13.2036], [5.5008, 5.6993, 15.5858], [4.2196, 7.285, 11.6525], [8.448, 9.7364, 13.3135], [6.2929, 8.4151, 14.989], [4.2126, -0.0023, 11.6567], [8.4252, 2.4426, 13.3479], [6.1991, 1.2509, 14.9939], [6.3173, 3.6596, 11.6784], [10.5562, 6.0871, 13.3568], [8.3442, 4.9663, 14.9939], [8.4363, 7.3133, 11.6567], [12.6625, 9.7352, 13.3568], [10.5926, 8.4982, 14.9401], [8.4394, 0.0042, 11.6729], [12.6453, 2.4293, 13.3734], [10.5924, 1.1915, 14.9558], [10.544, 3.6495, 11.6729], [14.7576, 6.0935, 13.3215], [12.6495, 4.8484, 14.9754], [12.67, 7.2988, 11.667], [16.8747, 9.7549, 13.3733], [14.7815, 8.5418, 14.9754], [4.1427, 3.347, 15.5858], [4.2221, 2.4419, 10.7495], [2.0919, 1.2157, 12.5067], [0.055, -0.0318, 14.2937], [6.3243, 6.083, 10.7495], [4.2263, 4.8669, 12.6663], [2.0891, 3.6568, 14.2719], [8.4347, 9.744, 10.7836], [6.3211, 8.5409, 12.5067], [4.2055, 7.3229, 14.272], [8.4341, 2.4375, 10.7979], [6.3293, 1.2134, 12.5184], [4.195, -0.0382, 14.2754], [10.5475, 6.0884, 10.7924], [8.4417, 4.8723, 12.5183], [6.3215, 3.6572, 14.3776], [12.657, 9.7421, 10.7924], [10.5632, 8.5151, 12.4823], [8.4586, 7.3464, 14.2755], [12.6545, 2.4357, 10.7984], [10.5481, 1.217, 12.512], [8.4122, 0.0319, 14.2999], [14.7682, 6.0874, 10.7841], [12.6548, 4.858, 12.5058], [10.5064, 3.6593, 14.2999], [16.8738, 9.7437, 10.7984], [14.7762, 8.5323, 12.5058], [12.685, 7.29, 14.2843]]}}}}, "for reference, copper's adatom on (111), calculated alike": {"migration barrier, eV": {"r²SCAN": 0.05, "PBEsol": 0.05, "RPBE": 0.05}, "activation energy, with its formation, eV": {"r²SCAN": 0.94, "PBEsol": 0.99, "RPBE": 0.75}}, "doubts": ["In r²SCAN the Ru vacancy on (111) forms for under 0.15 eV, so in equilibrium this face wouldn't stay as it was cut.", "Some of these results are doubtful; see the notes after them."], "notes_on_the_results": {"doubts": ["In r²SCAN the Al adatom on (111) forms for under 0.15 eV, so in equilibrium this face wouldn't stay as it was cut.", "Among the single defects, which set the chemical potentials: The search found other magnetic states, lower by up to 0.48 eV in r²SCAN, 0.15 eV in PBEsol and 0.24 eV in RPBE. Their energies are used, but their structures weren't relaxed again. r²SCAN tends to overstate metals' magnetism."]}, "run_times": ["r²SCAN relaxation of the crystal, and its stresses in each functional, in the DFT code (2 atoms): 25 s on 16 vCPUs (AMD EPYC).", "r²SCAN relaxation of the clean face in the DFT code (11 atoms): 6 s on 16 vCPUs (AMD EPYC).", "r²SCAN relaxation (99 atoms): 17 s on 16 vCPUs (AMD EPYC).", "r²SCAN single point, with a search for lower electronic states, in the DFT code (99 atoms): 439 s on 16 vCPUs (AMD EPYC).", "PBEsol single point, with a search for lower electronic states, in the DFT code (99 atoms): 151 s on 16 vCPUs (AMD EPYC).", "RPBE single point, with a search for lower electronic states, in the DFT code (99 atoms): 211 s on 16 vCPUs (AMD EPYC).", "r²SCAN vibrations in the DFT code, 2 runs (99 to 100 atoms): 18 to 180 s each on one H200.", "search for forms and paths on a learned potential (100 atoms): 294 s on 16 vCPUs (AMD EPYC).", "r²SCAN single points on proposed structures in the DFT code (100 atoms): 99 s on 16 vCPUs (AMD EPYC).", "r²SCAN relaxation (100 atoms): 8 s on one H200.", "r²SCAN climbing-image elastic band in the DFT code (100 atoms): 22 s on one H200.", "r²SCAN single point, with a search for lower electronic states, in the DFT code, 2 runs (100 atoms): 23 to 28 s each on one H200.", "PBEsol single point, with a search for lower electronic states, in the DFT code, 2 runs (100 atoms): 15 s each on one H200.", "RPBE single point, with a search for lower electronic states, in the DFT code, 2 runs (100 atoms): 15 to 20 s each on one H200.", "r²SCAN vibrations in the DFT code (100 atoms): 80 s on one H100."]}